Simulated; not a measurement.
{"formula": "Ca2Cr2O7", "space_group": "C2/m", "property": "lattice thermal conductivity", "of": {"temperature_K": 300}, "method": {"name": "the phonons' Boltzmann equation with three-phonon, four-phonon and isotope scattering but none by spins, and wave-like tunnelling between branches, on forces from r²SCAN+U", "program": "The DFT code, phono3py 4.13 and FourPhonon 1.3, with our own scripts for the force constants", "known_error": "Our test against measurement left out runs that failed such a check."}, "notes": ["The crystal is taken as perfectly ordered, and any mixing of its elements on one kind of site, as in a solid solution, would usually lower the conductivity, and greatly if their masses differ widely.", "An element's sites are numbered in the order in which the structure lists them.", "Wavevectors q are in the reciprocal axes of the conventional cell. After ≡ comes the shortest equivalent one.", "The remaining notes are on the crystal's structure and ground state.", "r²SCAN+U can choose the wrong magnetic order, or give one to a crystal that really has none."], "caution": "Some of these results are doubtful; see the notes after them.", "values": {"conductivity_W_per_m_K": null}, "structure": {"cell": {"a": 7.112, "b": 9.314, "c": 4.917, "beta": 101.72}, "sites": [["Ca", "4g", 0, 0.3068, 0], ["Cr", "4i", 0.2229, 0, 0.4102], ["O", "2c", 0, 0, 0.5], ["O", "4i", 0.3817, 0, 0.7135], ["O", "8j", 0.2365, 0.1493, 0.2227]], "relaxed_in": "r²SCAN+U (U = 1 eV on Cr)", "starting_structure": "a calculated one from the Alexandria database"}, "ground_state": {"method": "r²SCAN+U", "program": "dft", "energy_above_hull_meV_per_atom": 91, "magnetic_order": "antiferromagnetic"}, "notes_on_the_results": {"notes": ["The conductivity isn't settled, since the fitted force constants miss the cubic forces by 25.1%, where the limit is 25%. That is a failure of the fit, which in a magnet or a metal can come of the electrons changing their state as the atoms move.", "The solution itself came to 3.74 W/(m K), as a mean over directions. That and the figures below may be far off, and count as no values. The force constants were fitted to the forces in 62 randomly displaced supercells, with Born charges found by perturbation theory with PBEsol+U, on the crystal as relaxed in that, with a U of 2.8 eV on Cr.", "By direction, the solution came to 4.11 W/(m K) along a, 3.16 along b and 3.91 along c.", "The forces are those of the antiferromagnetic state that was calculated, at 0 K. Its spins or orbitals then have less symmetry than the crystal, so the fit averages the force constants over their domains, and misses the harmonic forces by 2.0%. Heat that the spins carry is left out, and so is their scattering of phonons. That scattering would lower the lattice's part, above all where the spins are disordered. In our test at 300 K, MnF₂, MnO and MnTe, and NiO and Fe₂O₃ with a U, came out at 0.7 to 1.4 times their measured conductivities, but Cr₂O₃ at 3.4 times.", "The heat capacity is 2.18 MJ/(m³ K). In displacements as large as classical thermal motion's, the cubic forces are 18% of the harmonic ones. The strongest bonds set that figure, which says little of a loosely held atom. Over all the modes, most of which carry little heat, the phonons' widths are on average 3.5% of their frequencies. Four-phonon collisions make 14% of the scattering of those that carry the heat.", "Half of the heat is carried by phonons below 68 cm⁻¹, and nine tenths below 247, in a spectrum that reaches 931 and whose widest gap runs from 475 to 566. Half is carried by free paths of over 10 nm, in modes that hold 1.8% of the heat capacity. Half is carried by phonons that are faster than 2.9 km/s, and half by those that live longer than 3.5 ps. These medians follow whichever modes still carry the heat, so more scattering can raise them.", "By frequency, in steps of 50 cm⁻¹ from zero, the shares of the heat are 33, 32, 11, 9, 5, 3, 1 and 1%, with 4% above 400. By branch, counted from the lowest at each wavevector, the first 6 carry 22, 25, 18, 3, 2 and 3%, and the other 27 together 26%.", "These are the 8 modes with the largest shares of the heat on this mesh of 770 wavevectors, each with its number of equivalent wavevectors, its frequency, speed and lifetime, and their joint share: branch 3 at q = (0, 0, 1/11), ×2, 39 cm⁻¹, 6.1 km/s, 27 ps, 3.4%; branch 2 at q = (0, 1/5, 1/11), ×4, 32 cm⁻¹, 4.4 km/s, 20 ps, 2.5%; branch 2 at q = (0, 0, 1/11), ×2, 26 cm⁻¹, 4.3 km/s, 35 ps, 2.2%; branch 1 at q = (1/7, 0, 0), ×2, 23 cm⁻¹, 3.9 km/s, 34 ps, 2.0%; branch 2 at q = (0, 1/5, 0), ×2, 31 cm⁻¹, 4.3 km/s, 24 ps, 1.8%; branch 3 at q = (1/7, 0, 0), ×2, 44 cm⁻¹, 6.2 km/s, 10 ps, 1.5%; branch 1 at q = (0, 1/5, 1/11), ×4, 24 cm⁻¹, 2.7 km/s, 30 ps, 1.4%; branch 2 at q = (1/7, 0, 0), ×2, 25 cm⁻¹, 3.8 km/s, 24 ps, 1.3%. The modes nearest Γ also stand for the longer waves that the mesh misses, so their shares, and those of the lowest frequencies, depend on the mesh.", "It would be 16% higher without four-phonon scattering, the same with one isotope of each element, and the same by relaxation times, which treat every collision as resisting the flow. Tunnelling between modes gives 13% of it, or 0.48 W/(m K), which is left out of the shares of the heat above. Our own correction for the longest sound waves, which phono3py's mesh samples poorly, gives 10% of the conductivity. In grains of 100 nm, whose walls scatter every phonon, it is 3.08 W/(m K), or 82% as much. That includes 0.49 W/(m K) of tunnelling, which was calculated again with the walls' scattering added to the modes' widths. Of the heat in those grains, tunnelling aside, half is carried below 84 cm⁻¹ and nine tenths below 271, and the lowest three branches carry 57%. With tunnelling, the conductivity within such a grain is 3.53 W/(m K) along a, 2.63 along b and 3.06 along c. Tunnelling isn't calculated again for the mean values without four-phonon scattering and with one isotope of each element, but is held at 0.48 W/(m K).", "By the fitted force constants, the lowest optical mode at Γ is 119 cm⁻¹, with 93% of its kinetic energy on O (44% on O2 and 43% on O1); and the lowest mode of the waves that double the cell, at q = (1, 0, 1/2) ≡ (0, 1, 1/2), is 47 cm⁻¹, with 50% of its kinetic energy on O (27% on O1 and 23% on O3), 31% on Cr and 18% on Ca. A mode can be low because its atoms are heavy, so these shares needn't show which atom is held most loosely.", "A separate calculation of its harmonic spectrum, by frozen waves, found no imaginary mode at its own wavevectors.", "The remaining notes are on the crystal's structure and ground state.", "Another structure of this formula, one built by analogy with a form of Ca₂V₂O₇, in space group P-1, lies 36 meV per atom below the crystal.", "In its magnetic order, a distortion shifts atoms by up to 0.01 Å, which is averaged out in the structure that is given.", "In our tests on oxides of tetravalent or pentavalent Cr, so narrow a gap in r²SCAN with a U was typically a quarter of HSE06's. So it may be several times too narrow, though the only one that we could set against measurement was too wide."]}, "run_times": {"this_property": ["Drawing of randomly displaced supercells: 2 s on 4 vCPUs (AMD EPYC).", "r²SCAN+U single point, 67 runs (spin-polarised): from 93 s (66 atoms, 24 k-points) to 22 min (110 atoms, 18 k-points) on 16 vCPUs, summing to 8.7 h.", "r²SCAN+U single point (110 atoms, 36 k-points, spin-polarised): 22 min on 32 vCPUs (Intel Xeon).", "PBEsol+U single point, 10 runs (22 atoms, spin-polarised): from 15 s (18 k-points, light settings) to 82 s (36 k-points) on 4 vCPUs (Intel Xeon), summing to 6.2 min.", "PBEsol+U single point (22 atoms, 144 k-points, spin-polarised): 41 s on 16 vCPUs (AMD EPYC).", "PBEsol+U search for the lowest filling of the orbitals, 2 runs (22 atoms, 2×2×2 k-mesh, spin-polarised, light settings): 13 s to 1.8 min each on 4 vCPUs (Intel Xeon).", "PBEsol+U relaxation, 2 runs (22 atoms, spin-polarised): 34 s (120 k-points, 2 steps) and 69 s (60 k-points, 9 steps) on 16 vCPUs (Intel Xeon).", "PBEsol+U single point with band energies, 2 runs (22 atoms, 120 k-points, spin-polarised): 15 s (bands at 6 k-points) and 56 s (bands at 114 k-points) on 16 vCPUs (Intel Xeon).", "PBEsol+U DFPT permittivity and Born charges with their ground state (22 atoms, 120 k-points, further k-points of its own for the field's response, spin-polarised): 3.3 min on 16 vCPUs (Intel Xeon).", "phono3py and FourPhonon, phonon Boltzmann transport with three-phonon scattering and randomly sampled four-phonon processes, after a fit of force constants to given forces (11 atoms, 770 three-phonon q-points): 4.6 min on 16 vCPUs (Intel Xeon).", "Together these used 155 vCPU-hours."]}}